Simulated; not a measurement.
{"material": "amorphous Al₇₀Si₃₀ oxynitride with 32% N", "nominal_atomic_percent": {"Al": 28.9, "N": 18.79, "O": 39.93, "Si": 12.38}, "how_its_cells_were_made": "The learned potential PET-MAD-S 1.6 cooled 6 melts of about 99 atoms (starting temperature 3600 to 4200 K) at 78 to 92 K/ps, with its pressure corrected to DFT's, to 45% of their starting temperature, and then to 300 K in a few ps. VASP, in r²SCAN+rVV10 without spin, then relaxed each glass's atoms and volume at 0 K. Springs kept the hot anions from pairing. So fast a quench leaves more disorder than a real glass has, and the composition may really crystallise or unmix.", "cells": 6, "density": {"method": "The volume that VASP's r²SCAN+rVV10 gave after the learned potential's quench.", "known_error": "It was 4% from the measured density (root mean square) in 45 oxide glasses and dense films.", "g_per_cm3": 3.08}, "thermal_conductivity": {"method": "Calculated by the harmonic theory of Allen and Feldman, in r²SCAN+rVV10 without spin, by our plane-wave PAW DFT code. That relaxed each cell's atoms again at its volume, to 0.003 eV/Å, and found its force constants by perturbation theory, at 500 eV and Γ. They were interpolated to 4×4×4 wavevectors, with the long-ranged forces of the Born charges. A mode's diffusivity sums its couplings to the others by the heat flux, and we gave that sum's delta function a Gaussian's standard deviation of 1.6 to 1.7 meV, which is four spacings of the lower half of the modes. The modes have Bose–Einstein statistics, and the structure is frozen at every temperature. Anharmonicity, the long free paths of sound waves, any electrons' heat and a film's interfaces are left out.", "known_error": "It usually reads low, and it failed its check on films. For about 55 bulk oxide glasses at room temperature, it gave a median 0.8 of the measured value, and 0.65 to 1.1 for eight in ten. About a quarter of those were measured as diffusivities, which we multiplied by our own heat capacities. For 19 oxide and nitride films the median was 0.8 too, but that range was 0.5 to 1.6, and it predicted the changes between one laboratory's films no better than assuming none. In–Zn and In–Ga–Zn oxides read 0.45 to 0.75, and no oxide of Hf or Zr could be checked. Other temperatures are nearly unchecked, and the cold values can be much lower still, as Si₃N₄'s was at 100 K.", "numerical_tests": "In tests on three to fourteen oxide cells each, other k-points, a higher cutoff or HSE06 moved the value at 300 K by under 2%. Twice the atoms moved Al₂O₃'s by 2%, and SiO₂'s by −1 ± 8%. VASP's force constants, with our own sum, agreed within 3% in two cells.", "cautions": ["Some of these results are doubtful; see the notes after them."], "at_300_k_w_per_m_k": 1.42, "its_standard_error_over_the_cells": 0.02, "by_cell_at_300_k_w_per_m_k": {"1": 1.5, "2": 1.47, "3": 1.41, "4": 1.38, "5": 1.36, "6": 1.38}, "thermal_diffusivity_at_300_k_mm2_per_s": 0.609, "by_temperature_w_per_m_k": {"100 K": 0.539, "150 K": 0.857, "200 K": 1.1, "250 K": 1.28, "300 K": 1.42, "400 K": 1.59, "500 K": 1.69, "600 K": 1.76}, "notes_on_the_results": {"cautions": ["In cells 1, 3, 4 and 5, halving or doubling the Gaussian changes the value at 100 K by 11 to 16%."]}}, "minimum_thermal_conductivity": {"method": "Cahill and Pohl's formula, for comparison, with the speeds of sound from Voigt's averages of VASP's r²SCAN+rVV10 elastic constants. For those a learned potential proposed how the ions follow a strain.", "known_error": "For about 75 oxides and nitrides, the value at 300 K was a median 1.0 times the measured one, and 0.7 to 1.6 for eight in ten. Such cells' Young's moduli average about a fifth under the measured ones, so the speeds are probably a tenth low.", "longitudinal_and_transverse_speeds_km_per_s": [8.49, 4.73], "at_300_k_w_per_m_k": 1.5, "at_high_temperature_w_per_m_k": 2.0}, "thermodynamics": {"method": "Our harmonic sums over the same r²SCAN+rVV10 modes of our DFT code, at constant volume.", "known_error": "They weren't checked against measurements. They leave out anharmonicity, expansion, the glass transition and the configurational entropy.", "heat_capacity_j_per_g_k": {"100 K": 0.207, "150 K": 0.374, "200 K": 0.525, "250 K": 0.653, "300 K": 0.756, "400 K": 0.903, "500 K": 0.996, "600 K": 1.06}, "vibrational_entropy_at_300_k_j_per_k_and_mole_of_atoms": 12.3, "zero_point_energy_mev_per_atom": 97.3}, "vibrations": {"method": "Our sums over the same harmonic r²SCAN+rVV10 modes and Allen–Feldman diffusivities of our DFT code, with the cells pooled. A participation ratio is 1 where all atoms share a mode's energy equally.", "known_error": "They weren't checked against measurements. In four cells of various glasses, VASP's wavenumbers agreed within about 5 cm⁻¹ (root mean square). So small a cell describes the lowest band poorly, and overstates a localised mode's participation ratio.", "columns": ["per cent of the modes", "their mean diffusivity in mm²/s", "per cent of the conductivity at 300 K", "their mean participation ratio at Γ", "per cent of the infrared intensity at Γ, by the Born charges of every cell"], "by_wavenumber_per_cm": {"0 to 100": [1.8, 1.748, 8.3, 0.31, 0.3], "100 to 200": [9.5, 0.846, 20.5, 0.48, 1.6], "200 to 300": [14.0, 0.71, 23.5, 0.48, 3.2], "300 to 400": [14.3, 0.637, 19.4, 0.48, 6.7], "400 to 500": [11.7, 0.538, 11.6, 0.47, 8.5], "500 to 600": [10.7, 0.437, 7.3, 0.43, 11.1], "600 to 700": [10.6, 0.325, 4.3, 0.36, 17.9], "700 to 800": [9.2, 0.274, 2.5, 0.29, 17.9], "800 to 900": [7.4, 0.24, 1.4, 0.2, 14.2], "900 to 1000": [5.5, 0.216, 0.7, 0.14, 8.6], "1000 to 1100": [3.8, 0.201, 0.4, 0.09, 6.6], "1100 to 1200": [1.5, 0.137, 0.1, 0.04, 3.3], "1200 to 1300": [0.1, 0.039, 0.0, 0.02, 0.2]}}, "dielectric_response": {"method": "Perturbation theory in r²SCAN+rVV10 by our DFT code, on a shifted 2×2×2 mesh, with the ions' part from the harmonic modes at Γ. One soft mode can dominate that part in a cell, so these are medians over every cell.", "known_error": "These weren't themselves checked against measurements. In 356 oxide cells both constants were a median 2% above those of a method in VASP, whose static constant erred by about 25% against measured oxides. That one was 1.6 to 1.8 times too high for five of nine films with much La or Zr, and only 0.4 to 0.6 of the four highest measured constants, those of Nb₂O₅, SrTa₂O₆, LaLuO₃ and a bismuth borate.", "electronic_dielectric_constant": 3.22, "static_dielectric_constant": 8.59, "mean_born_charges_e": {"Al": 2.77, "N": -2.23, "O": -1.94, "Si": 3.16}}, "run_times": ["r²SCAN+rVV10 relaxation, perturbation theory with a field and Allen–Feldman sums in our DFT code, 6 runs (97 to 102 atoms): 284 to 385 s each on 16 vCPUs (AMD EPYC)."]}